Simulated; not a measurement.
{"series": "Permittivity and gap: a (101) superlattice of rutile TiO₂ and another oxide, with 2 and 2 planes of cations in turn, stress-free", "what_changes": "that oxide", "about": "These values are gathered from the members' own records, and the series may have further members that aren't given here. A pair of members is compared in the methods that have both. The methods disagree on it if two put it in opposite orders, each by more than any stated margin, and it's otherwise too close to tell if one is within that margin. Signs are counted likewise. A percentage is null where the mean size is within the margin. Agreement between methods doesn't show that they're right.", "quantities": [{"quantity": "1000 over the static permittivity normal to the layers", "methods_and_checks": ["DFT in VASP at 0 K, in small ordered cells, from structures that the learned potential PET-MAD proposed. Each functional has its own relaxations. A ferroelectric cell's permittivity is that of one frozen domain. So a dopant or strain that makes it more polar can lower it here, and yet raise it at room temperature, by bringing the Curie point nearer. No such permittivity has a check against measurements. Of the checks against measurements that bear on such cells, r²SCAN+rVV10 passed 1 and missed 2, as the members' records say. None was of a superlattice. Undoped rutile TiO₂ is much too soft here. Its permittivity in r²SCAN+rVV10 is about 270 along a and 440 along c, against a measured 90 and 167 at room temperature, and 115 and 251 at 4 K (Samara and Peercy). So it probably turns polar too readily with strain or dopants. In PBEsol even the stress-free crystal distorts, by its vibration at (½, ½, ¼), which the real one doesn't."], "members": [{"member": "GeO₂", "r²SCAN+rVV10": 42.4, "PBEsol": 39.6, "LDA": 42.7}, {"member": "HfO₂", "r²SCAN+rVV10": 20.6, "LDA": 19.0}, {"member": "SiO₂", "r²SCAN+rVV10": 41.8, "PBEsol": 41.6, "LDA": 45.1}, {"member": "SnO₂", "r²SCAN+rVV10": 48.8, "PBEsol": 47.0, "LDA": 48.0}, {"member": "ZrO₂", "r²SCAN+rVV10": 16.6, "PBEsol": 15.2, "LDA": 17.0}], "agreement": {"margin": 0.5, "all methods": {"on_each_member's_sign": {"agree": 5, "disagree": 0}, "on_each_pair's_order": {"agree": 9, "disagree": 1}}, "LDA against r²SCAN+rVV10": {"on_each_member's_sign": {"agree": 5, "disagree": 0}, "on_each_pair's_order": {"agree": 9, "disagree": 1}, "mean_difference": 0.32, "mean_absolute_difference_as_percent_of_the_mean_size": 3.8, "mean_absolute_difference_in_changes_between_members_as_percent_of_their_mean_size": 12.8}, "PBEsol against r²SCAN+rVV10": {"on_each_member's_sign": {"agree": 4, "disagree": 0}, "on_each_pair's_order": {"agree": 5, "disagree": 1}, "mean_difference": -1.55, "mean_absolute_difference_as_percent_of_the_mean_size": 4.1, "mean_absolute_difference_in_changes_between_members_as_percent_of_their_mean_size": 8.4}}}, {"quantity": "1000 over the mean static permittivity", "methods_and_checks": ["DFT in VASP at 0 K, in small ordered cells, from structures that the learned potential PET-MAD proposed. Each functional has its own relaxations. A ferroelectric cell's permittivity is that of one frozen domain. So a dopant or strain that makes it more polar can lower it here, and yet raise it at room temperature, by bringing the Curie point nearer. No such permittivity has a check against measurements. Of the checks against measurements that bear on such cells, r²SCAN+rVV10 passed 1 and missed 2, as the members' records say. None was of a superlattice. Undoped rutile TiO₂ is much too soft here. Its permittivity in r²SCAN+rVV10 is about 270 along a and 440 along c, against a measured 90 and 167 at room temperature, and 115 and 251 at 4 K (Samara and Peercy). So it probably turns polar too readily with strain or dopants. In PBEsol even the stress-free crystal distorts, by its vibration at (½, ½, ¼), which the real one doesn't."], "members": [{"member": "GeO₂", "r²SCAN+rVV10": 32.1, "PBEsol": 32.1, "LDA": 33.2}, {"member": "HfO₂", "r²SCAN+rVV10": 19.2, "LDA": 9.1}, {"member": "SiO₂", "r²SCAN+rVV10": 32.2, "PBEsol": 33.3, "LDA": 35.6}, {"member": "SnO₂", "r²SCAN+rVV10": 37.2, "PBEsol": 40.2, "LDA": 34.1}, {"member": "ZrO₂", "r²SCAN+rVV10": 14.1, "PBEsol": 14.2, "LDA": 13.5}], "agreement": {"margin": 0.5, "all methods": {"on_each_member's_sign": {"agree": 5, "disagree": 0}, "on_each_pair's_order": {"agree": 7, "disagree": 2, "too_close_to_tell": 1}}, "LDA against r²SCAN+rVV10": {"on_each_member's_sign": {"agree": 5, "disagree": 0}, "on_each_pair's_order": {"agree": 7, "disagree": 2, "too_close_to_tell": 1}, "mean_difference": -1.86, "mean_absolute_difference_as_percent_of_the_mean_size": 13.6, "mean_absolute_difference_in_changes_between_members_as_percent_of_their_mean_size": 52.7}, "PBEsol against r²SCAN+rVV10": {"on_each_member's_sign": {"agree": 4, "disagree": 0}, "on_each_pair's_order": {"agree": 5, "disagree": 0, "too_close_to_tell": 1}, "mean_difference": 1.05, "mean_absolute_difference_as_percent_of_the_mean_size": 3.6, "mean_absolute_difference_in_changes_between_members_as_percent_of_their_mean_size": 14.4}}}, {"quantity": "the permittivity between fields of ±1 MV/cm normal to the layers", "methods_and_checks": ["DFT in VASP at 0 K, in small ordered cells, from structures that the learned potential PET-MAD proposed. Each functional has its own relaxations. Of the checks against measurements that bear on such cells, r²SCAN+rVV10 passed none and missed 1, as the members' records say. None was of a superlattice."], "members": [{"member": "GeO₂", "r²SCAN+rVV10": 23.5, "PBEsol": 25.2, "LDA": 23.4}, {"member": "HfO₂", "r²SCAN+rVV10": 48.2, "LDA": 52.6}, {"member": "SiO₂", "r²SCAN+rVV10": 23.9, "PBEsol": 24.0, "LDA": 22.2}, {"member": "SnO₂", "r²SCAN+rVV10": 20.5, "PBEsol": 21.3, "LDA": 21.0}, {"member": "ZrO₂", "r²SCAN+rVV10": 60.0, "PBEsol": 65.5, "LDA": 58.2}], "agreement": {"margin": 1.7, "all methods": {"on_each_member's_sign": {"agree": 5, "disagree": 0}, "on_each_pair's_order": {"agree": 8, "disagree": 0, "too_close_to_tell": 2}}, "LDA against r²SCAN+rVV10": {"on_each_member's_sign": {"agree": 5, "disagree": 0}, "on_each_pair's_order": {"agree": 8, "disagree": 0, "too_close_to_tell": 2}, "mean_difference": 0.26, "mean_absolute_difference_as_percent_of_the_mean_size": 4.8, "mean_absolute_difference_in_changes_between_members_as_percent_of_their_mean_size": 14.1}, "PBEsol against r²SCAN+rVV10": {"on_each_member's_sign": {"agree": 4, "disagree": 0}, "on_each_pair's_order": {"agree": 5, "disagree": 0, "too_close_to_tell": 1}, "mean_difference": 2.03, "mean_absolute_difference_as_percent_of_the_mean_size": 6.3, "mean_absolute_difference_in_changes_between_members_as_percent_of_their_mean_size": 14.4}}}, {"quantity": "the gap, in eV", "methods_and_checks": ["DFT in VASP at 0 K, in small ordered cells, from structures that the learned potential PET-MAD proposed. Each functional has its own relaxations, but for the hybrids and any G₀W₀, which are on the r²SCAN+rVV10 structures. Of the checks against measurements that bear on such cells, HSE06 passed 1 and missed none, as the members' records say. None was of a superlattice."], "members": [{"member": "GeO₂", "r²SCAN+rVV10": 2.47, "PBEsol": 2.06, "LDA": 2.01, "HSE06": 3.79, "dielectric-dependent hybrid": 3.75}, {"member": "HfO₂", "r²SCAN+rVV10": 2.68, "PBEsol": 2.46, "LDA": 2.17, "HSE06": 3.89, "dielectric-dependent hybrid": 3.88}, {"member": "SiO₂", "r²SCAN+rVV10": 2.27, "PBEsol": 1.9, "LDA": 1.86, "HSE06": 3.55, "dielectric-dependent hybrid": 3.62}, {"member": "SnO₂", "r²SCAN+rVV10": 2.75, "PBEsol": 2.27, "LDA": 2.3, "HSE06": 4.01, "dielectric-dependent hybrid": 4.07}, {"member": "ZrO₂", "r²SCAN+rVV10": 2.68, "PBEsol": 2.35, "LDA": 2.23, "HSE06": 3.89, "dielectric-dependent hybrid": 3.8}], "agreement": {"margin": 0.02, "all methods": {"on_each_member's_sign": {"agree": 5, "disagree": 0}, "on_each_pair's_order": {"agree": 7, "disagree": 3}}, "PBEsol against r²SCAN+rVV10": {"on_each_member's_sign": {"agree": 5, "disagree": 0}, "on_each_pair's_order": {"agree": 7, "disagree": 2, "too_close_to_tell": 1}, "mean_difference": -0.362, "mean_absolute_difference_as_percent_of_the_mean_size": 14.1, "mean_absolute_difference_in_changes_between_members_as_percent_of_their_mean_size": 51.3}, "LDA against r²SCAN+rVV10": {"on_each_member's_sign": {"agree": 5, "disagree": 0}, "on_each_pair's_order": {"agree": 9, "disagree": 0, "too_close_to_tell": 1}, "mean_difference": -0.456, "mean_absolute_difference_as_percent_of_the_mean_size": 17.7, "mean_absolute_difference_in_changes_between_members_as_percent_of_their_mean_size": 17.9}, "HSE06 against r²SCAN+rVV10": {"on_each_member's_sign": {"agree": 5, "disagree": 0}, "on_each_pair's_order": {"agree": 9, "disagree": 0, "too_close_to_tell": 1}, "mean_difference": 1.26, "mean_absolute_difference_as_percent_of_the_mean_size": 48.9, "mean_absolute_difference_in_changes_between_members_as_percent_of_their_mean_size": 24.8}, "dielectric-dependent hybrid against r²SCAN+rVV10": {"on_each_member's_sign": {"agree": 5, "disagree": 0}, "on_each_pair's_order": {"agree": 9, "disagree": 0, "too_close_to_tell": 1}, "mean_difference": 1.25, "mean_absolute_difference_as_percent_of_the_mean_size": 48.8, "mean_absolute_difference_in_changes_between_members_as_percent_of_their_mean_size": 49.6}}}]}